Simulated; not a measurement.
{"formula": "NaBaP3O9", "space_group": "P2_12_12_1", "property": "the band gap in LAK, TASK, mTASK or HLE17, semilocal stand-ins for a hybrid", "method": {"name": "a meta-GGA made for gaps, starting from the crystal as relaxed in r²SCAN", "program": "VASP 6.6.1", "settings": {"functional": "LAK"}, "run_in": "LAK", "in_general": "Each meta-GGA is self-consistent on the ground state's structure and magnetic order, without spin–orbit coupling. Against measured gaps, our mean signed errors for s–p semiconductors and for insulators over 4.5 eV were: TASK +0.1 and −0.5 eV, mTASK +0.4 and +0.5, LAK −0.2 and −2.4, HLE17 −0.3 and −1.7, and r²SCAN −0.6 and −2.5. All were low for oxides with empty d shells, and TASK averaged −0.7 in oxides and fluorides. VASP gives the levels, and our own scripts find the band edges. Any check in GPAW calls Libxc through a wrapper of our own for LAK and HLE17, and makes some of its PAW files afresh."}, "values": {"band_gap_in_LAK_in_eV": 6.21, "excess_of_the_least_direct_gap_over_the_band_gap_in_LAK_in_eV": 0}, "structure": {"cell": {"a": 5.773, "b": 11.09, "c": 12.32}, "sites": [["Na", "4a", 0.102, 0.0245, 0.3647], ["Ba", "4a", 0.0965, 0.3925, 0.4176], ["P", "4a", 0.09, 0.2996, 0.6854], ["P", "4a", 0.1022, 0.6512, 0.6438], ["P", "4a", 0.115, 0.9121, 0.6292], ["O", "4a", 0.0106, 0.0611, 0.9275], ["O", "4a", 0.0218, 0.999, 0.5481], ["O", "4a", 0.0846, 0.1805, 0.7593], ["O", "4a", 0.0816, 0.4028, 0.7766], ["O", "4a", 0.1062, 0.7785, 0.58], ["O", "4a", 0.1224, 0.8038, 0.8846], ["O", "4a", 0.1576, 0.062, 0.1807], ["O", "4a", 0.169, 0.3741, 0.1943], ["O", "4a", 0.1845, 0.6931, 0.1271]], "relaxed_in": "r²SCAN", "starting_structure": "a measured one from the Crystallography Open Database"}, "notes_on_the_results": {"notes": ["Band gap in LAK, by VASP, on the structure that r²SCAN gave: 6.21 eV, direct, at Γ.", "Band gap in r²SCAN itself, by our DFT code in the ground state: 6.32 eV, direct, at Γ."]}, "run_times": {"this_calculation": ["VASP, LAK ground state and band-edge search (56 atoms, 12 k-points): 68 min on 16 vCPUs (AMD EPYC)."]}}